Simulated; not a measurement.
{"title": "On α-cristobalite SiO₂(101) with 4.9 F per nm², SiF₂Cl₂ hands one Cl to one Si atom, and leaves with one of the surface's halogen atoms", "sort": "barrier of a ligand exchange", "process": "A model of a step in thermal atomic layer etching. Materials and reagents are varied systematically, so this pair needn't be a known or workable etch.", "equation": "F* + SiF₂Cl₂ → Cl* + SiF₃Cl", "notation": "A star marks what is bound to the surface. Each gas is the one written molecule, though some would condense or form dimers, as those of Al and Ga do strongly.", "surface": "α-cristobalite SiO₂(101) with 4.9 F per nm². The reacting atom is one of the top Si atoms, chosen for its bonds to F. It starts with 3 O and 1 F as neighbours, of which 1 F is terminal. Only paths that hand the ligand to that atom were searched.", "series": [{"series": "On fluorides and fluorinated surfaces, SiF₂Cl₂ hands one Cl to a metal atom, and leaves with one of the surface's halogen atoms", "what_changes": "the surface", "here": "α-cristobalite SiO₂(101) with 4.9 F per nm²"}, {"series": "On α-cristobalite SiO₂(101) with 4.9 F per nm², a reagent hands one Cl to one Si atom, and leaves with one of the surface's halogen atoms", "what_changes": "the reagent", "here": "SiF₂Cl₂"}, {"series": "On α-cristobalite SiO₂(101) with 4.9 F per nm², a compound of Si hands one Cl to one Si atom, and leaves with one of the surface's halogen atoms", "what_changes": "the ligands that stay", "here": "SiF₂Cl₂"}], "method": {"slab": "The slab was cut from the bulk crystal, with two sheets of tetrahedra. Its lowest layers are held at the bulk's places, and their cut bonds are capped with H. Its top was annealed with the learned potential PET-MAD-S 1.6, and r²SCAN+rVV10 then chose among several forms. For this record DFT relaxed all but the 40 held atoms of the slab's 104 (Si₃₂H₈O₅₆F₈), in a periodic cell of 12.86 by 12.86 Å at 99° (1.63 nm²) that is 25 Å high.", "dft": "Plane-wave PAW DFT, with a cutoff of 570 eV (around which the plane waves fade out), the Γ point alone, Gaussian smearing of 0.02 eV and a dipole correction. Each gas is one molecule in a box, at the same cutoff. Structures were converged on r²SCAN+rVV10's own forces, to 0.03 eV/Å unless a doubt says otherwise, by our optimiser, in which a learned potential only chooses the next point. Each energy is then a single point with a search for lower electronic states, magnetic ones included. The values in HSE06-D3(BJ), rev-vdW-DF2, RPBE and ωB97M-V are such single points on r²SCAN+rVV10's structures, and not those methods' own minima or saddles. RPBE has no dispersion term, so can put a state that dispersion binds, as it does a large adsorbed molecule, far too high.", "search": "Paths were searched with the potential PET-MAD (PET-MAD-S 1.6, learned from r²SCAN without spin), with D3(BJ) added. From 2 choices of reacting atoms it relaxed 224 poses with the bonds half made, tried to climb from 34 of them to saddles, and drove the bonds from 20 other starts, and found 21 paths, repeats included. 2 of the lowest paths were then tried in DFT. The record gives one that runs downhill from the gas if there is one, and otherwise the lowest, preferring those without side reactions. Each saddle has a negative curvature in DFT, and was followed down on both sides. A lower path, or another reaction altogether, may exist. Any barrier between the gas and the path's start wasn't searched for in DFT. Where a path's products lie above its saddle, it was ranked mostly by their energy in the potential. The potential also searched for deeper bound states, from about 30 starts in which the ligand had already passed. By the potential, none was deep enough for its rise to the products to exceed the path's largest.", "clusters": "A value “on a cluster” is the slab's in ωB97M-V, plus the named method's less ωB97M-V's on H3Cl2F3O3Si2, which is cut from each structure around the reacting atoms, with H on its 3 cut bonds. A gas is its own cluster. Those runs are the DFT code's, all-electron and scalar-relativistic, with the functionals in x2c-TZVPPall with added diffuse functions, and with no counterpoise correction. CCSD(T) is on restricted Hartree–Fock orbitals, with a frozen core and frozen natural orbitals, in x2c-TZVPPall, and MP2 adds the step to x2c-QZVPPall with diffuse functions, without extrapolating. Whatever the cluster leaves out, such as most of a molecule's binding by dispersion, stays the hybrid's. As a test of the cut, the change from r²SCAN+rVV10 to ωB97M-V in the barrier differs by 0.01 eV between cluster and slab, or 0% of that value.", "zero_point_terms": "They are harmonic, from the vibrations of 10 atoms at and around the reacting bonds, with all the others held.", "warnings": "The optimiser's points go through the program's interface for dynamics, which can warn of a trajectory's energy whenever the search jumps to an unrelated structure. A real change of electronic state at a given structure shows against its single point, and is then listed as a doubt."}, "known_errors": ["This sort missed our check against the temperatures at which chlorosilanes begin to exchange Cl for F on fluoride powders, which tests only an order. Over 14 cases, the path's highest point over the free reagent in r²SCAN+rVV10 put 16 of 22 like pairs (73%) in the measured order, where the mark was 75% and chance gives 50%. No other reagent or sort of surface was tested. Si(CH₃)₄, which doesn't react, lay above SiCl₄ on 5 of the 5 fluorides that have both values, where the mark was 5 of 6. No single step's measured barrier was found.", "A search with twice the effort and another seed led DFT to a highest saddle or a product over 0.1 eV lower in 8 of 28 repeated cases (by up to 1.19 eV), and to another sort of outcome in 3. On bare oxides alone, it found a lower one in 4 of 7. A finer k-mesh changed 14 cases' energies by 0.003 eV on average (0.4% of their mean size), and by at most 0.01.", "Molecules and crystals passed our check of the changes between like cases, against measured or tabulated enthalpies, which include the vibrations that these energies lack. r²SCAN+rVV10's mean errors, with their shares of the enthalpies' mean size, were 0.17 eV (5%) for 19 sublimations of halides, 0.10 eV (9%) for 13 gaseous dimers and adducts, 0.31 eV (33%) for 9 gas reactions that each exchange two to four F for Cl (half of it from InF₃ alone) and 0.33 eV (35%) for 4 reactions that form gaseous acetylacetonates. In the first two groups its values mostly lie above the enthalpies. On r²SCAN+rVV10's structures the four shares were 4, 8, 50 and 52% in HSE06-D3(BJ); 11, 10, 39 and 46% in rev-vdW-DF2; 43, 42, 41 and 53% in RPBE; 4, 5, 35 and 24% in ωB97M-V.", "Energies are electronic ones, extrapolated to no smearing, with no zero-point, thermal or entropy terms and no spin–orbit coupling. They hold for this slab and coverage, and the slab's size wasn't varied for this case."], "reacting_bonds": {"site_and_mechanism": "Si goes to a terminal F of the same Si atom", "bonds_to_form": ["Cl108–Si82", "Si105–F102"], "bonds_to_break": ["Si105–Cl108"], "bonds_free_to_break_or_stay": ["F102–Si82"]}, "outcome": "One saddle was found on the path.", "values": [{"quantity": "barrier", "definition": "The energy of the saddle less that of the adsorbed complex. The path itself starts 0.07 eV above the latter, and no barrier between those two was calculated.", "eV": {"r²SCAN+rVV10": 1.97, "CCSD(T) on a cluster": 2.19, "HSE06-D3(BJ)": 2.03, "rev-vdW-DF2": 1.92, "RPBE": 2.23, "ωB97M-V": 2.0}, "agreement": "The slab's 4 methods with dispersion span 0.11 eV, or 6% of r²SCAN+rVV10's value.", "zero_point_term_to_add_eV": {"r²SCAN+rVV10": -0.01}}, {"quantity": "saddle's energy from the gas", "definition": "The energy of the saddle less that of the reactants apart. It's negative where the saddle lies below the gas's level.", "eV": {"r²SCAN+rVV10": 1.61, "CCSD(T) on a cluster": 1.85, "HSE06-D3(BJ)": 1.65, "rev-vdW-DF2": 1.64, "RPBE": 2.43, "ωB97M-V": 1.64}, "agreement": "The slab's 4 methods with dispersion agree on the sign, and span 0.04 eV, or 2% of r²SCAN+rVV10's value. RPBE, without dispersion, has the same sign as r²SCAN+rVV10.", "zero_point_term_to_add_eV": {"r²SCAN+rVV10": 0.0}}, {"quantity": "reverse barrier", "definition": "The energy of the saddle less that of the path's end.", "eV": {"r²SCAN+rVV10": 1.83, "CCSD(T) on a cluster": 2.08, "HSE06-D3(BJ)": 1.93, "rev-vdW-DF2": 1.81, "RPBE": 2.24, "ωB97M-V": 1.87}, "agreement": "The slab's 4 methods with dispersion span 0.12 eV, or 7% of r²SCAN+rVV10's value.", "zero_point_term_to_add_eV": {"r²SCAN+rVV10": 0.0}}, {"quantity": "largest rise", "definition": "Each method's own largest rise from one state to a later one, between the reactants and the products, among the states that it calculated. In r²SCAN+rVV10 it's from the adsorbed complex to the saddle.", "eV": {"r²SCAN+rVV10": 1.97, "CCSD(T) on a cluster": 2.19, "HSE06-D3(BJ)": 2.03, "rev-vdW-DF2": 1.92, "RPBE": 2.43, "ωB97M-V": 2.0}, "agreement": "The slab's 4 methods with dispersion span 0.11 eV, or 6% of r²SCAN+rVV10's value.", "zero_point_term_to_add_eV": {"r²SCAN+rVV10": -0.01}}, {"quantity": "adsorption energy", "definition": "The energy of the adsorbed complex less that of the reactants apart. It's negative where the gas binds, before it reacts. Only places near the reacting sites were searched.", "eV": {"r²SCAN+rVV10": -0.36, "CCSD(T) on a cluster": -0.35, "HSE06-D3(BJ)": -0.39, "rev-vdW-DF2": -0.28, "RPBE": 0.19, "ωB97M-V": -0.36}, "agreement": "The slab's 4 methods with dispersion agree on the sign, and span 0.11 eV, or 31% of r²SCAN+rVV10's value. RPBE, without dispersion, has the opposite sign to r²SCAN+rVV10.", "zero_point_term_to_add_eV": {"r²SCAN+rVV10": 0.01}}, {"quantity": "reaction energy", "definition": "The energy of the products apart less that of the reactants apart. It's negative where the step releases energy. The surface after was relaxed from this path's end, and may not be in its lowest form.", "eV": {"r²SCAN+rVV10": -0.02, "CCSD(T) on a cluster": -0.04, "HSE06-D3(BJ)": -0.06, "rev-vdW-DF2": -0.03, "RPBE": 0.05, "ωB97M-V": -0.04}, "agreement": "The slab's 4 methods with dispersion agree on the sign, and span 0.04 eV.", "zero_point_term_to_add_eV": {"r²SCAN+rVV10": 0.0}}, {"quantity": "reaction energy before anything leaves", "definition": "The energy of the path's end less that of the reactants apart.", "eV": {"r²SCAN+rVV10": -0.23, "CCSD(T) on a cluster": -0.23, "HSE06-D3(BJ)": -0.28, "rev-vdW-DF2": -0.17, "RPBE": 0.19, "ωB97M-V": -0.23}, "agreement": "The slab's 4 methods with dispersion agree on the sign, and span 0.11 eV, or 48% of r²SCAN+rVV10's value. RPBE, without dispersion, has the opposite sign to r²SCAN+rVV10.", "zero_point_term_to_add_eV": {"r²SCAN+rVV10": 0.01}}, {"quantity": "desorption energy of what leaves", "definition": "The energy of the products apart less that of the path's end. It includes the surface's relaxation afterwards, and no barrier to it was searched for.", "eV": {"r²SCAN+rVV10": 0.21, "CCSD(T) on a cluster": 0.19, "HSE06-D3(BJ)": 0.22, "rev-vdW-DF2": 0.14, "RPBE": -0.14, "ωB97M-V": 0.19}, "agreement": "The slab's 4 methods with dispersion agree on the sign, and span 0.08 eV, or 38% of r²SCAN+rVV10's value. RPBE, without dispersion, has the opposite sign to r²SCAN+rVV10.", "zero_point_term_to_add_eV": {"r²SCAN+rVV10": -0.01}}], "rate_constants": {"about": "log₁₀ of rates in s⁻¹ over one saddle at one site, by harmonic transition-state theory. Each takes its method's energies, and r²SCAN+rVV10's quantum vibrations of the atoms that the zero-point terms cover, with those under 50 cm⁻¹ raised to that. The spread is that of the methods with dispersion. It isn't the whole error, since tunnelling, other paths, anharmonic motion and the other atoms' entropy are left out. None is given where a barrier is too low for the theory, or from a molecule that the method binds by under 3kT. They haven't been checked against measurements, and aren't rates of growth or etching.", "tables": [{"of": "From the gas over the saddle. It's for a free site and an ideal gas at 1 Torr, and holds while adsorbed molecules mostly desorb again. None is given where they would mostly fill the site.", "rates": [{"celsius": 150, "log10_per_second": {"r²SCAN+rVV10": -19.5, "CCSD(T) on a cluster": -22.3, "HSE06-D3(BJ)": -19.9, "rev-vdW-DF2": -19.9, "RPBE": -29.2, "ωB97M-V": -19.8}, "spread_in_decades": 2.8}, {"celsius": 250, "log10_per_second": {"r²SCAN+rVV10": -15.7, "CCSD(T) on a cluster": -18.0, "HSE06-D3(BJ)": -16.1, "rev-vdW-DF2": -16.0, "RPBE": -23.6, "ωB97M-V": -16.0}, "spread_in_decades": 2.3}, {"celsius": 350, "log10_per_second": {"r²SCAN+rVV10": -13.0, "CCSD(T) on a cluster": -15.0, "HSE06-D3(BJ)": -13.4, "rev-vdW-DF2": -13.3, "RPBE": -19.7, "ωB97M-V": -13.3}, "spread_in_decades": 2.0}]}, {"of": "From the adsorbed complex over the saddle. The molecule can desorb instead, so this doesn't rank gases by how readily they react.", "rates": [{"celsius": 150, "log10_per_second": {"r²SCAN+rVV10": -11.9, "CCSD(T) on a cluster": -14.5, "HSE06-D3(BJ)": -12.6, "rev-vdW-DF2": -11.3, "RPBE": null, "ωB97M-V": -12.2}, "spread_in_decades": 3.2}, {"celsius": 250, "log10_per_second": {"r²SCAN+rVV10": -7.4, "CCSD(T) on a cluster": -9.6, "HSE06-D3(BJ)": -8.1, "rev-vdW-DF2": -6.9, "RPBE": null, "ωB97M-V": -7.7}, "spread_in_decades": 2.7}, {"celsius": 350, "log10_per_second": {"r²SCAN+rVV10": -4.4, "CCSD(T) on a cluster": -6.2, "HSE06-D3(BJ)": -4.9, "rev-vdW-DF2": -4.0, "RPBE": null, "ωB97M-V": -4.6}, "spread_in_decades": 2.2}]}, {"of": "Backwards from the path's end over the saddle. The molecule can desorb instead, so this doesn't rank gases by how readily they react.", "rates": [{"celsius": 150, "log10_per_second": {"r²SCAN+rVV10": -10.6, "CCSD(T) on a cluster": -13.5, "HSE06-D3(BJ)": -11.7, "rev-vdW-DF2": -10.3, "RPBE": null, "ωB97M-V": -11.1}, "spread_in_decades": 3.2}, {"celsius": 250, "log10_per_second": {"r²SCAN+rVV10": -6.5, "CCSD(T) on a cluster": -8.8, "HSE06-D3(BJ)": -7.4, "rev-vdW-DF2": -6.3, "RPBE": null, "ωB97M-V": -6.9}, "spread_in_decades": 2.5}, {"celsius": 350, "log10_per_second": {"r²SCAN+rVV10": -3.7, "CCSD(T) on a cluster": -5.7, "HSE06-D3(BJ)": -4.4, "rev-vdW-DF2": null, "RPBE": null, "ωB97M-V": -4.0}}]}]}, "states": {"about": "All of these are r²SCAN+rVV10's, unless a key names another method. An atom's number is its place in the cell, and a bonded neighbour is any atom within about 1.3 times the sum of the covalent radii, which at a saddle can be a mere contact. Energies count from the surface before the step, with any arriving gas far away. An imaginary wavenumber is from DFT's curvature along a direction that the optimiser's model gave, so its size is a lower limit. A slab's gap and edges are those of the whole thin slab at its k-points, surface states and underside included, so they aren't the material's own. Where a molecule has no bound empty level, its LUMO is a state of its box. The dipole is the whole cell's, and is positive where its positive end is on top.", "in_order": [{"state": "the surface before the step", "is": "a minimum", "lengths_Å": {"F102–Si82": 1.57}, "bonded_neighbours_Å": {"Si82": "F102 1.57, O86 1.61, O80 1.61, O58 1.62", "F102": "Si82 1.57"}, "bader_charges_e": {"Si82": 3.37, "F102": -0.86}, "gap_eV": {"r²SCAN+rVV10": 7.07, "HSE06-D3(BJ)": 8.23}, "band_edges_from_the_vacuum_eV": {"r²SCAN+rVV10": {"highest_filled": -9.39, "lowest_empty": -2.32}, "HSE06-D3(BJ)": {"highest_filled": -10.29, "lowest_empty": -2.06}}, "dipole_e_Å": -1.07}, {"state": "the arriving gas", "is": "a molecule of SiCl₂F₂", "lengths_Å": {"Si105–Cl108": 2.01}, "bonded_neighbours_Å": {"Si105": "F106 1.57, F107 1.57, Cl109 2.01, Cl108 2.01", "Cl108": "Si105 2.01"}, "bader_charges_e": {"Si105": 3.23, "Cl108": -0.76}, "homo_lumo_gap_eV": {"r²SCAN+rVV10": 8.04, "HSE06-D3(BJ)": 8.62}}, {"state": "the adsorbed complex", "is": "a minimum off the path, the lowest that was found with the gas whole, which may lie at another site", "energy_eV": -0.36, "lengths_Å": {"Si105–Cl108": 2.01, "F107–Si73": 3.22, "F107–Si82": 3.31}, "bonded_neighbours_Å": {"Si73": "F97 1.57, O71 1.61, O68 1.61, O49 1.61", "Si82": "F102 1.57, O86 1.61, O80 1.61, O58 1.62", "Si105": "F106 1.57, F107 1.58, Cl109 2.00, Cl108 2.01", "F107": "Si105 1.58", "Cl108": "Si105 2.01"}, "bader_charges_e": {"Si73": 3.37, "Si82": 3.37, "Si105": 3.23, "F107": -0.87, "Cl108": -0.76, "sum over the atoms from the gas": 0.01}, "gap_eV": {"r²SCAN+rVV10": 6.73, "HSE06-D3(BJ)": 7.67}, "dipole_e_Å": -0.97}, {"state": "the path's start", "is": "a minimum", "energy_eV": -0.29, "lengths_Å": {"Cl108–Si82": 3.68, "Si105–F102": 3.34, "Si105–Cl108": 2.02, "F102–Si82": 1.57}}, {"state": "the saddle", "is": "a saddle", "energy_eV": 1.61, "lengths_Å": {"Cl108–Si82": 2.29, "Si105–F102": 1.8, "Si105–Cl108": 2.32, "F102–Si82": 1.86}, "angles_deg": {"Si105–Cl108–Si82": 89, "F102–Si82–Cl108": 73, "Cl108–Si105–F102": 74, "Si82–F102–Si105": 124}, "imaginary_wavenumber_per_cm": 137, "bonded_neighbours_Å": {"Si82": "O80 1.61, O86 1.62, O58 1.64, F102 1.86, Cl108 2.29", "F102": "Si105 1.80, Si82 1.86", "Si105": "F107 1.58, F106 1.58, F102 1.80, Cl109 2.01, Cl108 2.32", "Cl108": "Si82 2.29, Si105 2.32"}, "bader_charges_e": {"Si82": 3.32, "F102": -0.9, "Si105": 3.26, "Cl108": -0.72}, "gap_eV": {"r²SCAN+rVV10": 6.6, "HSE06-D3(BJ)": 7.56}, "dipole_e_Å": -1.03}, {"state": "the path's end", "is": "a minimum", "energy_eV": -0.23, "lengths_Å": {"Cl108–Si82": 2.01, "Si105–F102": 1.57, "Si105–Cl108": 4.35, "F102–Si82": 5.01}, "bonded_neighbours_Å": {"Si82": "O86 1.61, O80 1.61, O58 1.62, Cl108 2.01", "F102": "Si105 1.57", "Si105": "F107 1.56, F106 1.56, F102 1.57, Cl109 2.00", "Cl108": "Si82 2.01"}, "bader_charges_e": {"Si82": 3.3, "F102": -0.86, "Si105": 3.32, "Cl108": -0.77}, "gap_eV": {"r²SCAN+rVV10": 6.86, "HSE06-D3(BJ)": 7.85}, "dipole_e_Å": -0.91}, {"state": "the surface after the step", "is": "a minimum", "lengths_Å": {"Cl108–Si82": 2.01}, "bonded_neighbours_Å": {"Si82": "O86 1.61, O80 1.61, O58 1.62, Cl108 2.01", "Cl108": "Si82 2.01"}, "bader_charges_e": {"Si82": 3.3, "Cl108": -0.77}, "gap_eV": {"r²SCAN+rVV10": 6.83, "HSE06-D3(BJ)": 7.82}, "band_edges_from_the_vacuum_eV": {"r²SCAN+rVV10": {"highest_filled": -9.06, "lowest_empty": -2.23}, "HSE06-D3(BJ)": {"highest_filled": -9.79, "lowest_empty": -1.97}}, "dipole_e_Å": -0.99}, {"state": "the leaving gas", "is": "a molecule of SiClF₃", "lengths_Å": {"Si105–F102": 1.56}, "bonded_neighbours_Å": {"F102": "Si105 1.56", "Si105": "F107 1.56, F106 1.56, F102 1.56, Cl109 2.00"}, "bader_charges_e": {"F102": -0.85, "Si105": 3.32}, "homo_lumo_gap_eV": {"r²SCAN+rVV10": 8.65, "HSE06-D3(BJ)": 9.19}}]}, "structures": {"about": "Positions in Å of the reacting groups and the atoms that hold them, with the vacuum along +z. The minima and saddles are r²SCAN+rVV10's. The slab is periodic in its plane, so two bonded atoms may be printed a cell apart.", "the path's start": "O58 3.67 1.52 11.74; O80 2.21 3.58 12.38; Si82 3.51 2.73 12.80; O86 4.82 3.66 12.83; F102 3.32 2.14 14.24; Si105 1.92 4.22 16.44; F106 1.04 3.29 15.54; F107 0.97 5.12 17.29; Cl108 3.04 5.42 15.26; Cl109 3.07 3.11 17.65", "the saddle": "O58 3.75 1.68 11.70; O80 2.13 3.56 12.41; Si82 3.44 2.76 12.89; O86 4.78 3.68 12.84; F102 2.71 1.31 13.79; Si105 2.57 1.21 15.58; F106 1.55 0.03 15.32; F107 1.83 1.86 16.83; Cl108 3.26 3.37 15.09; Cl109 4.34 0.43 16.10", "the path's end": "O58 3.67 1.59 11.70; O80 2.18 3.61 12.39; Si82 3.48 2.75 12.81; O86 4.78 3.71 12.84; F102 0.88 -0.99 14.87; Si105 0.80 -1.21 16.42; F106 -0.09 -2.47 16.68; F107 0.10 0.04 17.05; Cl108 3.21 1.95 14.63; Cl109 2.63 -1.45 17.18"}, "run_times": ["search for a molecule's low forms with the learned potential OrbMol-v2, 2 runs (5 atoms): 11 to 13 s each on 8 vCPUs (AMD EPYC).", "search for the step's paths with the learned potential PET-MAD and D3(BJ) (109 atoms): 4,122 s on 16 vCPUs (AMD EPYC).", "r²SCAN+rVV10 relaxation, with the learned potential PET-MAD choosing the steps, 7 runs (104 to 109 atoms): 36 to 98 s each on 16 vCPUs (AMD EPYC, Intel Xeon).", "r²SCAN+rVV10 single point, with a search for lower electronic states, 10 runs (104 to 109 atoms): 45 to 121 s each on 16 vCPUs (AMD EPYC, Intel Xeon, Intel Xeon 6975P-C, Intel Xeon Platinum 8375C).", "r²SCAN+rVV10 relaxation of a molecule in the DFT code, with the learned potential PET-MAD choosing the steps, 3 runs (5 atoms): 18 to 56 s each on 8 vCPUs (AMD EPYC, Intel Xeon).", "r²SCAN+rVV10 single point of a molecule in the DFT code, with a search for lower electronic states, 5 runs (5 atoms): 27 to 67 s each on 8 vCPUs (AMD EPYC, AMD EPYC 9755, Intel Xeon).", "r²SCAN+rVV10 search for saddles and their ends in the DFT code, with the learned potential PET-MAD choosing the steps (109 atoms): 521 s on 16 vCPUs (AMD EPYC).", "rev-vdW-DF2 single point of a molecule in the DFT code, with a search for lower electronic states, 4 runs (5 atoms): 20 to 35 s each on 8 vCPUs (AMD EPYC, Intel Xeon).", "RPBE single point of a molecule in the DFT code, with a search for lower electronic states, 4 runs (5 atoms): 12 to 17 s each on 8 vCPUs (AMD EPYC).", "HSE06-D3(BJ) single point of a molecule in the DFT code, with a search for lower electronic states, 4 runs (5 atoms): 28 to 48 s each on 8 vCPUs (AMD EPYC, AMD EPYC 9755, Intel Xeon).", "ωB97M-V single point of a molecule in the DFT code, with a search for lower electronic states, 4 runs (5 atoms): 39 to 103 s each on 8 vCPUs (AMD EPYC, Intel Xeon).", "rev-vdW-DF2 single point, with a search for lower electronic states, 3 runs (104 atoms): 32 to 58 s each on 16 vCPUs (AMD EPYC).", "RPBE single point, with a search for lower electronic states, 3 runs (104 atoms): 19 to 37 s each on 16 vCPUs (AMD EPYC).", "HSE06-D3(BJ) single point, with a search for lower electronic states, 2 runs (104 atoms): 16 to 18 s each on one H200.", "ωB97M-V single point, with a search for lower electronic states, 2 runs (104 atoms): 29 to 30 s each on one H200.", "rev-vdW-DF2 single points on 4 structures in the DFT code, with a search for lower electronic states (109 atoms): 295 s on 16 vCPUs (Intel Xeon 6975P-C).", "RPBE single points on 4 structures in the DFT code, with a search for lower electronic states (109 atoms): 89 s on 16 vCPUs (AMD EPYC).", "HSE06-D3(BJ) single points on 4 structures in the DFT code, with a search for lower electronic states (109 atoms): 83 s on one H100.", "ωB97M-V single points on 4 structures in the DFT code, with a search for lower electronic states (109 atoms): 104 s on one H100.", "r²SCAN+rVV10 force constants by finite differences in the DFT code, 5 runs (104 to 109 atoms): 197 to 910 s each on 16 vCPUs (AMD EPYC, Intel Xeon, Intel Xeon 6975P-C).", "r²SCAN+rVV10 force constants by finite differences in the DFT code, 2 runs (5 atoms): 116 to 117 s each on 8 vCPUs (Intel Xeon).", "search for bound states with the learned potential PET-MAD and D3(BJ) (109 atoms): 182 s on 16 vCPUs (Intel Xeon).", "HSE06-D3(BJ) single point, with a search for lower electronic states (104 atoms): 127 s on 16 vCPUs (AMD EPYC).", "ωB97M-V single point, with a search for lower electronic states (104 atoms): 360 s on 16 vCPUs (AMD EPYC).", "search for low forms with the learned potential PET-MAD and D3(BJ) (104 atoms): 664 s on 16 vCPUs (AMD EPYC).", "r²SCAN+rVV10 relaxation of a molecule in the DFT code, with the learned potential OrbMol-v2 choosing the steps, 2 runs (5 atoms): 27 to 32 s each on 16 vCPUs (AMD EPYC).", "single points of a molecule or a capped cluster in HSE06-D3(BJ), ωB97M-V, r²SCAN+rVV10, in a triple-zeta basis, in the DFT code, 7 runs (5 to 13 atoms): 5 to 19 s each on 8 vCPUs (AMD EPYC).", "CCSD(T) of a molecule or a capped cluster in a triple-zeta basis, with MP2 in a quadruple-zeta one, in the DFT code, 4 runs (5 to 8 atoms): 16 to 35 s each on 8 vCPUs (AMD EPYC).", "CCSD(T) of a molecule or a capped cluster in a triple-zeta basis, with MP2 in a quadruple-zeta one, in the DFT code, 3 runs (13 atoms): 38 to 42 s each on 32 vCPUs (AMD EPYC, Intel Xeon)."]}